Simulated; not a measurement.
{"material": "amorphous SiO₂/largely crystalline HfO₂ with an oxide layer of 50% Pr and 50% Ti, at 3.6×10¹⁴ cations/cm²", "family": "thinner and thicker dipole layers between amorphous silica and largely crystalline hafnia", "design": {"dopant": "Pr", "codopant": "Ti", "share": 50, "cations": 4}, "added_cations_1e14_per_cm2": {"Pr": 1.81, "Ti": 1.81}, "method": "Learned potentials made this structure. NEP89 quenched the two films, and PET-MAD relaxed them, and then, with every mass set to 25 u, melted the middle of the stack at 5000 K, held it at 3200 K for 4.5 ps, cooled it to 1400 K in 9 ps and then to 100 K, and relaxed it. r²SCAN in our DFT code at 500 eV (PAW, Γ point, dipole correction) then relaxed it for up to 12 steps, towards 0.12 eV/Å. Atoms tagged 0 stayed where the potentials put them, and those tagged 2 moved as one body. The undoped stacks' and crystalline oxides' values were calculated beforehand in our DFT code, with the same PAW files. A threshold shift is the vacuum step of a blank, which is the same stack with a layer of HfO₂, less this stack's. The learned potential is poor for open 4f shells, so it melted La in place of Pr, and only the DFT relaxation tells the two apart. There Pr is trivalent, with its 4f electrons held in the core, so their levels are left out of the gap. The blank's layer has as many cations as this one. What HSE06 adds to the blank is taken from a blank with eight. No cell was tested for whether bonds still join the silica to the hafnia.", "check_against_measurements": "At this dose the method failed its check. With La, Al and Y, mean shifts from the blank were 0.165 V off, where predicting no shift gives 0.166, though the three came out in the measured order. From the stack with no layer, which wasn't the check's zero, they were 0.05 V off. The measured values were interpolated or scaled from other doses, and the other elements and quantities are unchecked at this one. No measured shift was compared for Pr. Measured with Ti alone, in other stacks: about +0.25 V for 1 nm of its oxide (Maeng et al., Applied Physics Letters 96, 082905, 2010).", "limits": "There is no silicon channel, gate metal or fixed charge, and the layer was put at the interface by hand. The potentials have no explicit long-range electrostatics. PET-MAD's energies favour large dipoles more than r²SCAN's do, so it probably exaggerates differences between layers. The slab's free faces can set its gap. The melt's height is fixed by an assumed volume for each oxide, which the added thickness mostly repeats.", "note": "This is one small glass. Its step scatters from glass to glass by 0.6 to 1.2 V, depending on the layer, so only the mean of many is a prediction. A state's shares are as our DFT code divides it among the atoms, and another division would give other shares.", "caution": "Some of these results are doubtful; see the notes after them.", "zero_of_the_shifts": "The blank only adds HfO₂ to HfO₂, which should shift nothing, yet its vacuum step lies 0.21 ± 0.05 V from that of the stack with no layer, for an unknown cause. So the zero of these shifts is unsure by about that much, and those from the blank were mostly more negative than the measured ones.", "threshold_shift_of_all_cells_V": {"mean": -0.266, "standard_error": 0.067, "cells": 128, "mean_from_the_stack_with_no_layer": -0.053}, "r2SCAN": {"vacuum_step_hafnia_less_silica_eV": -1.812, "slab_gap_eV": 3.738, "highest_filled_state_shares": {"Si": 0.02, "O": 0.95, "Hf": 0.03, "Pr": 0.0, "Ti": 0.01}, "lowest_empty_state_shares": {"Si": 0.01, "O": 0.18, "Hf": 0.01, "Pr": 0.01, "Ti": 0.78}, "threshold_shift_V": -0.013, "largest_force_left_eV_per_angstrom": 0.072, "dopants": {"Pr": {"effective_coordination_number": 5.35, "oxygen_bond_angstrom": 2.389, "share_of_its_oxygens_on_Si": 0.67, "share_of_its_oxygens_on_Hf": 0.44}, "Ti": {"effective_coordination_number": 4.14, "oxygen_bond_angstrom": 1.86, "share_of_its_oxygens_on_Si": 0.56, "share_of_its_oxygens_on_Hf": 0.33}}, "Si_O_Si_bridges": 40, "oxygens_on_one_Si": 16, "O_O_bonds": 0}, "structure_from_the_learned_potentials": {"cell_angstrom": [10.5, 10.5, 28.0], "elements": "Si O Si O O O O O O Si O O Si O O O Si O O O Si O O O Si O O O O O Si O Si Si Si Si Si Si O O O O O Si Si O O O Si O O Si O Si Si O O Si O Si O O O O Si O O O O O Si O O Hf O O O O O O O O Hf Hf O Hf O O Hf O O O O O O O O O Hf Hf Hf Hf Hf Hf Hf O Hf O O O O O Hf Hf Hf Hf O O O Hf O O O Hf O O O Hf O O O O O Hf Hf O O O O Hf O Hf O O O O Pr O O Pr O Ti O Ti O", "tags": "00101001100001000111111100000101000011100011011011010110011001000110111021122122111211212121211222121211122111121121221122221122221212211212122111111111111", "positions_angstrom": [[4.132, 8.754, 6.031], [2.688, 8.373, 5.329], [6.586, 3.109, 14.283], [7.721, 10.191, 6.392], [8.315, 6.958, 12.599], [3.812, 10.216, 6.639], [1.936, 1.716, 6.149], [4.005, 5.073, 11.93], [5.112, 1.654, 10.341], [5.612, 3.394, 6.743], [0.353, 2.418, 8.239], [10.269, 0.332, 6.745], [8.254, 7.881, 8.566], [9.044, 2.888, 10.443], [8.756, 3.938, 8.001], [3.432, 5.638, 8.449], [9.342, 2.672, 8.832], [1.63, 4.136, 12.237], [9.595, 4.474, 12.493], [3.525, 7.706, 12.277], [2.982, 8.796, 11.162], [5.857, 6.932, 11.369], [7.525, 4.957, 11.026], [1.457, 6.277, 10.083], [0.407, 1.832, 6.701], [3.043, 1.366, 8.419], [9.001, 9.326, 8.549], [4.945, 4.82, 6.319], [0.233, 7.231, 5.65], [0.097, 2.214, 13.333], [9.237, 6.753, 6.089], [3.408, 8.062, 9.77], [8.638, 3.799, 6.374], [2.546, 6.866, 9.074], [3.883, 5.871, 6.894], [1.753, 7.31, 6.176], [10.426, 1.153, 14.568], [4.614, 6.53, 12.335], [3.296, 3.504, 9.992], [9.83, 2.774, 5.874], [2.514, 5.866, 5.999], [5.71, 3.415, 8.347], [9.177, 1.546, 15.482], [0.408, 3.781, 13.248], [7.04, 8.724, 6.173], [3.458, 2.316, 12.231], [7.43, 3.021, 12.84], [8.46, 1.379, 8.355], [4.304, 2.496, 9.204], [0.756, 3.188, 17.012], [4.424, 7.41, 6.919], [1.734, 8.207, 17.773], [5.634, 8.903, 5.369], [7.413, 6.558, 11.324], [8.354, 3.734, 11.676], [9.16, 6.843, 7.712], [8.917, 5.226, 5.661], [3.099, 3.772, 11.597], [8.139, 7.362, 10.083], [3.354, 1.25, 6.85], [6.888, 8.104, 7.694], [0.68, 7.552, 14.024], [7.098, 3.296, 6.078], [4.581, 2.198, 6.339], [8.854, 0.055, 7.505], [5.033, 3.569, 14.171], [5.272, 0.62, 12.988], [1.863, 7.658, 7.796], [2.42, 6.777, 17.401], [3.631, 10.256, 11.207], [4.396, 1.069, 11.72], [8.114, 7.74, 5.426], [9.391, 1.467, 22.617], [4.803, 10.441, 14.815], [7.803, 6.737, 16.971], [6.582, 1.464, 22.667], [9.392, 4.969, 22.614], [8.276, 8.457, 19.004], [1.652, 3.216, 20.855], [4.148, 8.465, 22.618], [6.485, 1.685, 15.137], [3.055, 4.91, 19.049], [9.465, 6.598, 18.45], [0.186, 10.214, 22.243], [7.222, 4.367, 15.195], [4.354, 3.349, 18.573], [4.142, 1.472, 22.613], [6.07, 9.11, 15.486], [8.02, 1.466, 21.144], [6.268, 0.133, 17.842], [4.184, 6.715, 20.658], [3.796, 0.323, 16.667], [9.398, 8.468, 22.617], [5.18, 6.406, 13.848], [3.119, 9.556, 14.274], [4.14, 4.969, 22.618], [6.581, 4.965, 22.668], [4.177, 3.223, 20.658], [7.654, 1.511, 16.843], [5.436, 6.716, 22.244], [7.01, 8.705, 17.201], [2.771, 4.967, 21.142], [9.953, 3.148, 18.563], [6.947, 4.73, 17.42], [4.264, 6.49, 18.485], [6.902, 3.216, 20.854], [0.189, 6.716, 22.239], [0.342, 4.565, 14.672], [8.579, 10.027, 16.956], [0.564, 1.134, 18.421], [8.536, 3.372, 17.212], [9.428, 3.215, 20.66], [1.361, 5.042, 16.53], [2.095, 1.619, 17.065], [8.019, 4.966, 21.143], [4.457, 10.201, 18.478], [9.431, 10.214, 20.66], [1.333, 4.967, 22.665], [8.504, 1.398, 18.928], [9.682, 10.152, 18.612], [1.332, 1.465, 22.671], [6.589, 8.468, 22.669], [6.906, 10.215, 20.852], [5.432, 3.216, 22.241], [2.806, 5.303, 15.13], [1.411, 8.945, 11.429], [6.907, 6.717, 20.857], [5.439, 10.214, 22.242], [1.656, 10.216, 20.855], [4.182, 10.213, 20.661], [2.877, 8.731, 18.866], [9.432, 6.718, 20.657], [3.252, 3.256, 16.928], [2.775, 8.467, 21.144], [2.768, 1.467, 21.144], [3.352, 1.466, 18.967], [5.596, 5.036, 18.965], [1.658, 6.718, 20.85], [0.262, 5.022, 18.642], [0.182, 3.215, 22.244], [10.351, 6.396, 16.57], [8.024, 8.466, 21.145], [1.339, 8.465, 22.667], [5.338, 8.258, 18.296], [5.111, 5.71, 16.691], [1.38, 1.139, 15.321], [8.957, 6.13, 14.712], [8.204, 5.068, 19.032], [0.33, 8.284, 18.621], [0.216, 7.161, 11.682], [1.437, 9.136, 16.506], [4.534, 5.147, 14.997], [6.072, 2.875, 17.609], [1.353, 9.117, 14.587], [10.412, 10.126, 14.002]]}, "structure_after_r2SCAN": {"cell_angstrom": [10.5, 10.5, 28.0], "elements": "Si O Si O O O O O O Si O O Si O O O Si O O O Si O O O Si O O O O O Si O Si Si Si Si Si Si O O O O O Si Si O O O Si O O Si O Si Si O O Si O Si O O O O Si O O O O O Si O O Hf O O O O O O O O Hf Hf O Hf O O Hf O O O O O O O O O Hf Hf Hf Hf Hf Hf Hf O Hf O O O O O Hf Hf Hf Hf O O O Hf O O O Hf O O O Hf O O O O O Hf Hf O O O O Hf O Hf O O O O Pr O O Pr O Ti O Ti O", "tags": "00101001100001000111111100000101000011100011011011010110011001000110111021122122111211212121211222121211122111121121221122221122221212211212122111111111111", "positions_angstrom": [[4.132, 8.754, 6.031], [2.688, 8.373, 5.329], [7.082, 2.862, 14.192], [7.721, 10.191, 6.392], [8.648, 6.935, 12.552], [3.812, 10.216, 6.639], [1.936, 1.716, 6.149], [4.452, 4.778, 11.914], [5.33, 1.537, 10.159], [5.612, 3.394, 6.743], [0.353, 2.418, 8.239], [10.269, 0.332, 6.745], [8.254, 7.881, 8.566], [9.269, 2.806, 10.433], [8.756, 3.938, 8.001], [3.432, 5.638, 8.449], [9.342, 2.672, 8.832], [2.008, 3.982, 12.182], [9.943, 4.339, 12.499], [3.849, 7.378, 12.23], [3.425, 8.631, 11.271], [6.142, 6.798, 11.304], [7.864, 4.896, 11.06], [1.393, 6.46, 10.117], [0.407, 1.832, 6.701], [3.043, 1.366, 8.419], [9.001, 9.326, 8.549], [4.945, 4.82, 6.319], [0.233, 7.231, 5.65], [0.52, 2.025, 13.133], [9.237, 6.753, 6.089], [3.458, 8.014, 9.774], [8.638, 3.799, 6.374], [2.546, 6.866, 9.074], [3.883, 5.871, 6.894], [1.753, 7.31, 6.176], [11.039, 0.97, 14.386], [4.98, 6.254, 12.3], [3.466, 3.42, 9.975], [9.83, 2.774, 5.874], [2.514, 5.866, 5.999], [5.71, 3.415, 8.347], [9.856, 1.349, 15.378], [0.792, 3.607, 13.148], [7.04, 8.724, 6.173], [3.798, 2.068, 12.146], [7.823, 2.797, 12.727], [8.46, 1.379, 8.355], [4.417, 2.424, 9.146], [1.507, 2.974, 16.851], [4.424, 7.41, 6.919], [2.411, 8.019, 17.422], [5.634, 8.903, 5.369], [7.704, 6.483, 11.329], [8.689, 3.656, 11.674], [9.16, 6.843, 7.712], [8.917, 5.226, 5.661], [3.441, 3.558, 11.588], [8.318, 7.384, 10.092], [3.354, 1.25, 6.85], [6.888, 8.104, 7.694], [0.964, 7.34, 13.688], [7.098, 3.296, 6.078], [4.581, 2.198, 6.339], [8.854, 0.055, 7.505], [5.522, 3.261, 14.088], [5.834, 0.578, 12.819], [1.863, 7.658, 7.796], [3.078, 6.553, 17.161], [4.282, 9.968, 11.161], [4.833, 0.908, 11.61], [8.114, 7.74, 5.426], [10.13, 1.242, 22.371], [5.44, 10.202, 14.596], [8.444, 6.514, 16.725], [7.321, 1.24, 22.422], [10.131, 4.744, 22.369], [8.979, 8.225, 18.767], [2.391, 2.991, 20.61], [4.886, 8.24, 22.372], [7.097, 1.426, 15.006], [3.731, 4.676, 18.802], [10.133, 6.416, 18.21], [0.925, 9.989, 21.998], [7.763, 4.121, 15.041], [5.035, 3.128, 18.324], [4.881, 1.247, 22.367], [6.743, 8.878, 15.246], [8.758, 1.241, 20.898], [6.952, -0.106, 17.65], [4.922, 6.49, 20.413], [4.474, 0.078, 16.426], [10.137, 8.242, 22.372], [5.658, 6.138, 13.759], [3.79, 9.329, 14.034], [4.878, 4.744, 22.373], [7.32, 4.74, 22.423], [4.916, 2.998, 20.412], [8.309, 1.291, 16.674], [6.175, 6.491, 21.998], [7.667, 8.483, 16.958], [3.51, 4.742, 20.896], [10.647, 2.919, 18.318], [7.613, 4.524, 17.221], [4.915, 6.281, 18.24], [7.641, 2.991, 20.609], [0.928, 6.491, 21.994], [0.796, 4.315, 14.602], [9.238, 9.788, 16.726], [1.278, 0.846, 18.121], [9.219, 3.182, 17.011], [10.167, 2.99, 20.415], [1.934, 4.873, 16.347], [2.797, 1.389, 16.777], [8.758, 4.741, 20.898], [5.13, 9.97, 18.24], [10.17, 9.99, 20.414], [2.072, 4.742, 22.42], [9.221, 1.18, 18.698], [10.381, 9.915, 18.351], [2.071, 1.24, 22.426], [7.327, 8.242, 22.424], [7.644, 9.99, 20.606], [6.17, 2.991, 21.996], [3.31, 5.079, 14.906], [1.995, 9.058, 11.905], [7.646, 6.492, 20.612], [6.178, 9.989, 21.996], [2.394, 9.992, 20.61], [4.921, 9.988, 20.415], [3.552, 8.537, 18.547], [10.171, 6.492, 20.412], [4.018, 2.983, 16.639], [3.513, 8.242, 20.898], [3.507, 1.242, 20.899], [4.048, 1.249, 18.727], [6.269, 4.83, 18.744], [2.397, 6.493, 20.604], [0.926, 4.825, 18.379], [0.921, 2.99, 21.998], [10.997, 6.278, 16.354], [8.763, 8.241, 20.899], [2.078, 8.24, 22.421], [6.021, 8.028, 18.07], [5.719, 5.471, 16.504], [2.041, 1.024, 15.019], [9.55, 5.949, 14.536], [8.894, 4.88, 18.806], [1.033, 8.1, 18.321], [0.207, 7.742, 11.478], [2.11, 8.841, 16.086], [5.034, 4.843, 14.89], [6.778, 2.65, 17.441], [1.944, 8.853, 14.097], [10.955, 9.935, 13.85]]}, "notes_on_the_results": {"known_limit": "Where our DFT code holds a lanthanide's 4f shell in the core, it uses pslibrary's PAW files with an added f projector. That projector was set by agreement with VASP, so a repeat in VASP isn't wholly independent. "}, "run_times": ["melt and quench of 2 cells with the learned potential PET-MAD, 64 runs (155 atoms): 2,982 to 7,378 s each on 4 vCPUs (AMD EPYC, Intel Xeon).", "r²SCAN relaxation in our DFT code, 128 runs (155 atoms): 131 to 1,157 s each on 16 vCPUs (AMD EPYC, Intel Xeon).", "HSE06 single point in our DFT code, 4 runs (155 atoms): 582 to 663 s each on 16 vCPUs (AMD EPYC)."]}